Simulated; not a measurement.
{"formula": "C14H20N2O3S", "space_group": "P-1", "property": "electric field gradients and quadrupole couplings", "method": {"name": "r²SCAN+rVV10", "program": "dft", "known_error": "In our tests on 74 crystals, 83 quadrupole couplings of various elements lay typically 10% from the measured ones, and within 25% four times in five, though small ones can be far off."}, "notes": ["The gradients are for atoms at rest. Vzz is the tensor's principal value of largest size. A coupling is the size of eQVzz/h, for the isotope's tabulated quadrupole moment Q (Stone, IAEA, INDC(NDS)-0833, 2021). A site's number counts its element's sites in the structure's order.", "Our tests had no ²H, and no ¹⁴N in a molecule. Where water or a CH₃, NH₃ or NH₄ group turns, a measured coupling is an average, and can be far smaller.", "The remaining notes are on the crystal's structure and ground state.", "In a crystal of molecules, the gap in r²SCAN+rVV10 was typically 35 to 45% narrower than by G₀W₀ in our tests."], "caution": "Some of these results are doubtful; see the notes after them.", "structure": {"cell": {"a": 6.533, "b": 10.461, "c": 10.923, "alpha": 101.83, "beta": 101.16, "gamma": 92.02}, "sites": [["C", "2i", 0.0023, 0.3446, 0.4244], ["C", "2i", 0.0259, 0.1067, 0.4081], ["C", "2i", 0.0352, 0.2169, 0.3344], ["C", "2i", 0.0985, 0.7562, 0.198], ["C", "2i", 0.1365, 0.8119, 0.7864], ["C", "2i", 0.1158, 0.8581, 0.1359], ["C", "2i", 0.238, 0.7546, 0.3115], ["C", "2i", 0.2525, 0.2323, 0.304], ["C", "2i", 0.2715, 0.9607, 0.1875], ["C", "2i", 0.289, 0.1802, 0.1678], ["C", "2i", 0.397, 0.8543, 0.361], ["C", "2i", 0.4156, 0.9565, 0.2993], ["C", "2i", 0.44, 0.2204, 0.9879], ["C", "2i", 0.4438, 0.5024, 0.7682], ["H", "2i", -0.0216, 0.6766, 0.1566], ["H", "2i", 0.0129, 0.4286, 0.3811], ["H", "2i", 0.0093, 0.8611, 0.0474], ["H", "2i", 0.0256, 0.0096, 0.3485], ["H", "2i", 0.1183, 0.8877, 0.5551], ["H", "2i", 0.1306, 0.7369, 0.8422], ["H", "2i", 0.127, 0.9075, 0.8473], ["H", "2i", 0.1528, 0.6648, 0.5536], ["H", "2i", 0.1188, 0.3612, 0.5135], ["H", "2i", 0.156, 0.1205, 0.4902], ["H", "2i", 0.2251, 0.6747, 0.3594], ["H", "2i", 0.2883, 0.8124, 0.7585], ["H", "2i", 0.32, 0.1826, 0.9022], ["H", "2i", 0.3226, 0.5257, 0.8233], ["H", "2i", 0.4187, 0.5422, 0.6823], ["H", "2i", 0.4557, 0.3968, 0.7451], ["H", "2i", 0.4642, 0.8585, 0.9916], ["H", "2i", 0.4589, 0.9667, 0.6632], ["H", "2i", 0.507, 0.8516, 0.4483], ["H", "2i", 0.4641, 0.6995, 0.0276], ["O", "2i", 0.1562, 0.4407, 0.2133], ["O", "2i", 0.2781, 0.4737, 0.0195], ["O", "2i", 0.4072, 0.2769, 0.3852], ["N", "2i", 0.2908, 0.0584, 0.1194], ["N", "2i", 0.3449, 0.2683, 0.0985], ["S", "2i", 0.3128, 0.4282, 0.1364]], "relaxed_in": "r²SCAN+rVV10", "starting_structure": "a measured one from the Crystallography Open Database"}, "values": {"sites": {"C1": {"Vzz_1e21_V_per_m2": 1.15, "asymmetry": 0.36}, "C2": {"Vzz_1e21_V_per_m2": 1.19, "asymmetry": 0.29}, "C3": {"Vzz_1e21_V_per_m2": 0.75, "asymmetry": 0.45}, "C4": {"Vzz_1e21_V_per_m2": 3.26, "asymmetry": 0.04}, "C5": {"Vzz_1e21_V_per_m2": 0.71, "asymmetry": 0.11}, "C6": {"Vzz_1e21_V_per_m2": 2.4, "asymmetry": 0.26}, "C7": {"Vzz_1e21_V_per_m2": 2.75, "asymmetry": 0.09}, "C8": {"Vzz_1e21_V_per_m2": 5.14, "asymmetry": 0.33}, "C9": {"Vzz_1e21_V_per_m2": -2.74, "asymmetry": 0.58}, "C10": {"Vzz_1e21_V_per_m2": -2.35, "asymmetry": 0.82}, "C11": {"Vzz_1e21_V_per_m2": 3.13, "asymmetry": 0.09}, "C12": {"Vzz_1e21_V_per_m2": 2.24, "asymmetry": 0.3}, "C13": {"Vzz_1e21_V_per_m2": 4.08, "asymmetry": 0.13}, "C14": {"Vzz_1e21_V_per_m2": 2.41, "asymmetry": 0.1}, "H1": {"Vzz_1e21_V_per_m2": 2.82, "asymmetry": 0.06, "isotope": "2H", "quadrupole_coupling_size_MHz": 0.195, "highest_NQR_line_MHz": 0.149}, "H2": {"Vzz_1e21_V_per_m2": 2.83, "asymmetry": 0.03, "isotope": "2H", "quadrupole_coupling_size_MHz": 0.196, "highest_NQR_line_MHz": 0.148}, "H3": {"Vzz_1e21_V_per_m2": 2.89, "asymmetry": 0.07, "isotope": "2H", "quadrupole_coupling_size_MHz": 0.2, "highest_NQR_line_MHz": 0.153}, "H4": {"Vzz_1e21_V_per_m2": 2.8, "asymmetry": 0.03, "isotope": "2H", "quadrupole_coupling_size_MHz": 0.193, "highest_NQR_line_MHz": 0.147}, "H5": {"Vzz_1e21_V_per_m2": 2.78, "asymmetry": 0.03, "isotope": "2H", "quadrupole_coupling_size_MHz": 0.192, "highest_NQR_line_MHz": 0.146}, "H6": {"Vzz_1e21_V_per_m2": 2.77, "asymmetry": 0.02, "isotope": "2H", "quadrupole_coupling_size_MHz": 0.191, "highest_NQR_line_MHz": 0.144}, "H7": {"Vzz_1e21_V_per_m2": 2.75, "asymmetry": 0.03, "isotope": "2H", "quadrupole_coupling_size_MHz": 0.19, "highest_NQR_line_MHz": 0.144}, "H8": {"Vzz_1e21_V_per_m2": 2.78, "asymmetry": 0.03, "isotope": "2H", "quadrupole_coupling_size_MHz": 0.192, "highest_NQR_line_MHz": 0.145}, "H9": {"Vzz_1e21_V_per_m2": 2.83, "asymmetry": 0.04, "isotope": "2H", "quadrupole_coupling_size_MHz": 0.195, "highest_NQR_line_MHz": 0.148}, "H10": {"Vzz_1e21_V_per_m2": 2.82, "asymmetry": 0.03, "isotope": "2H", "quadrupole_coupling_size_MHz": 0.195, "highest_NQR_line_MHz": 0.148}, "H11": {"Vzz_1e21_V_per_m2": 2.91, "asymmetry": 0.05, "isotope": "2H", "quadrupole_coupling_size_MHz": 0.201, "highest_NQR_line_MHz": 0.153}, "H12": {"Vzz_1e21_V_per_m2": 2.8, "asymmetry": 0.03, "isotope": "2H", "quadrupole_coupling_size_MHz": 0.194, "highest_NQR_line_MHz": 0.147}, "H13": {"Vzz_1e21_V_per_m2": 2.74, "asymmetry": 0.08, "isotope": "2H", "quadrupole_coupling_size_MHz": 0.19, "highest_NQR_line_MHz": 0.146}, "H14": {"Vzz_1e21_V_per_m2": 2.74, "asymmetry": 0.05, "isotope": "2H", "quadrupole_coupling_size_MHz": 0.189, "highest_NQR_line_MHz": 0.144}, "H15": {"Vzz_1e21_V_per_m2": 2.74, "asymmetry": 0.04, "isotope": "2H", "quadrupole_coupling_size_MHz": 0.189, "highest_NQR_line_MHz": 0.144}, "H16": {"Vzz_1e21_V_per_m2": 2.74, "asymmetry": 0.04, "isotope": "2H", "quadrupole_coupling_size_MHz": 0.189, "highest_NQR_line_MHz": 0.144}, "H17": {"Vzz_1e21_V_per_m2": 2.74, "asymmetry": 0.09, "isotope": "2H", "quadrupole_coupling_size_MHz": 0.189, "highest_NQR_line_MHz": 0.146}, "H18": {"Vzz_1e21_V_per_m2": 2.9, "asymmetry": 0.08, "isotope": "2H", "quadrupole_coupling_size_MHz": 0.2, "highest_NQR_line_MHz": 0.154}, "H19": {"Vzz_1e21_V_per_m2": 2.86, "asymmetry": 0.05, "isotope": "2H", "quadrupole_coupling_size_MHz": 0.198, "highest_NQR_line_MHz": 0.151}, "H20": {"Vzz_1e21_V_per_m2": 2.71, "asymmetry": 0.1, "isotope": "2H", "quadrupole_coupling_size_MHz": 0.187, "highest_NQR_line_MHz": 0.145}, "O1": {"Vzz_1e21_V_per_m2": 11.5, "asymmetry": 0.22, "isotope": "17O", "quadrupole_coupling_size_MHz": 7.14, "highest_NQR_line_MHz": 2.12}, "O2": {"Vzz_1e21_V_per_m2": 11.5, "asymmetry": 0.22, "isotope": "17O", "quadrupole_coupling_size_MHz": 7.14, "highest_NQR_line_MHz": 2.12}, "O3": {"Vzz_1e21_V_per_m2": -17.3, "asymmetry": 0.33, "isotope": "17O", "quadrupole_coupling_size_MHz": 10.7, "highest_NQR_line_MHz": 3.15}, "N1": {"Vzz_1e21_V_per_m2": -6.83, "asymmetry": 0.39, "Vzz_axis": "at 60° to its shortest bond (to C)", "isotope": "14N", "quadrupole_coupling_size_MHz": 3.38, "highest_NQR_line_MHz": 2.86}, "N2": {"Vzz_1e21_V_per_m2": -9.95, "asymmetry": 0.11, "Vzz_axis": "at 88° to its shortest bond (to C)", "isotope": "14N", "quadrupole_coupling_size_MHz": 4.92, "highest_NQR_line_MHz": 3.82}, "S": {"Vzz_1e21_V_per_m2": 6.46, "asymmetry": 0.17, "isotope": "33S", "quadrupole_coupling_size_MHz": 10.8, "highest_NQR_line_MHz": 5.45}}}, "ground_state": {"method": "r²SCAN+rVV10", "program": "dft", "energy_above_hull_meV_per_atom": 197, "magnetic_order": "none"}, "notes_on_the_results": {"notes": ["By Löwdin's projections, N1's p orbital along the axis of Vzz holds 1.55 electrons, and the two across it 1.20 each on average; N2's p orbital along the axis of Vzz holds 1.66 electrons, and the two across it 1.20 each on average. These counts move charge from anions to cations, so they compare only between sites with like neighbours, and to about 0.03 electron. In our tests such counts followed large changes of a gradient, but not always those of about 10%.", "Where the asymmetry is near 1, Vzz's sign and axis say little.", "The remaining notes are on the crystal's structure and ground state.", "Its volume ends 8% smaller than in the measured structure from which it began. The calculation leaves out thermal and zero-point expansion."]}, "run_times": {"this_property": ["r²SCAN+rVV10 single point with electric field gradients (80 atoms, 60 k-points): 24 s on 16 vCPUs (AMD EPYC).", "r²SCAN+rVV10 single point (80 atoms, 60 k-points): 72 s on 16 vCPUs (Intel Xeon).", "Together these used 26 vCPU-minutes."]}}